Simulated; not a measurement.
{"material": "amorphous Ge₁₅P₁₂Se₇₃", "nominal_atomic_percent": {"Ge": 15.0, "P": 12.0, "Se": 73.0}, "how_its_cells_were_made": "A learned potential (a NEP) cooled 6 melts of about 100 atoms (starting temperature 1200 K) at 0.7 K/ps, under 0.3 GPa, and another, PET-MAD, annealed them. VASP, in r²SCAN+rVV10 without spin, then relaxed each glass's atoms and volume at 0 K. The melts were cooled under a load, which was chosen to bring six trial glasses near their measured densities. So fast a quench leaves more disorder than a real glass has, and the composition may really crystallise or unmix.", "cell": "Number 3 of 6. One cell's values scatter about the glass's.", "atoms_in_the_cell": {"Ge": 15, "P": 12, "Se": 73}, "structure": {"method": "A learned potential's quench, last relaxed in r²SCAN+rVV10 by our DFT code.", "cubic_cell_side_angstrom": 14.432, "positions_angstrom": {"Ge": [[2.87, 4.92, 9.73], [3.86, 9.96, 4.15], [4.0, 10.28, 9.67], [8.73, 0.51, 12.25], [2.29, 3.02, 5.62], [10.98, 8.11, 5.12], [14.08, 12.16, 7.79], [8.27, 11.92, 11.76], [11.73, 11.25, 2.96], [13.97, 5.26, 14.29], [4.21, 1.01, 3.42], [3.77, 12.5, 1.53], [8.79, 3.81, 8.26], [7.4, 3.23, 13.77], [6.45, 4.86, 10.68]], "P": [[1.67, 10.14, 6.86], [13.6, 12.87, 0.98], [6.37, 9.1, 12.1], [11.61, 7.25, 1.65], [0.72, 2.07, 12.94], [1.45, 8.01, 13.66], [2.89, 10.99, 12.88], [7.42, 4.86, 2.21], [10.82, 1.87, 5.94], [9.41, 11.17, 5.62], [13.55, 3.39, 4.39], [6.03, 10.8, 6.66]], "Se": [[5.55, 8.39, 4.58], [11.66, 7.19, 7.19], [7.11, 9.15, 1.16], [1.47, 2.93, 9.39], [5.7, 0.89, 1.58], [10.34, 2.11, 12.36], [12.57, 13.16, 6.27], [0.87, 10.23, 13.63], [2.2, 1.68, 11.21], [11.45, 13.39, 9.93], [12.46, 0.15, 0.0], [12.59, 9.74, 4.56], [4.43, 8.38, 11.02], [1.73, 2.14, 0.34], [1.75, 5.18, 0.75], [2.98, 3.03, 3.37], [11.52, 3.91, 5.32], [10.04, 6.91, 3.31], [5.79, 11.6, 8.8], [9.19, 13.0, 13.62], [13.8, 5.91, 9.49], [11.64, 1.64, 8.09], [5.38, 1.03, 5.5], [7.67, 12.39, 6.37], [4.29, 4.74, 11.64], [8.58, 3.08, 2.83], [14.14, 9.75, 7.85], [4.14, 5.36, 7.77], [10.11, 7.2, 14.36], [11.01, 3.66, 9.08], [8.42, 13.72, 10.18], [13.85, 13.35, 9.79], [1.61, 7.46, 1.46], [2.26, 5.32, 6.3], [8.95, 9.06, 6.14], [6.52, 1.34, 12.66], [3.47, 10.16, 1.82], [0.12, 2.19, 6.08], [6.02, 11.35, 12.35], [2.56, 13.72, 3.17], [3.58, 1.48, 6.94], [13.68, 7.42, 13.33], [8.0, 5.11, 12.42], [6.9, 2.95, 9.35], [9.43, 2.64, 0.45], [1.4, 6.74, 10.28], [13.83, 6.13, 7.06], [13.89, 0.2, 12.59], [6.06, 12.96, 1.76], [13.81, 3.79, 12.39], [12.09, 5.03, 1.3], [9.38, 11.57, 3.4], [12.19, 11.0, 0.68], [8.81, 6.2, 8.31], [1.89, 12.39, 6.95], [14.42, 5.39, 4.21], [6.72, 6.77, 9.28], [2.42, 11.7, 10.74], [4.65, 6.56, 3.31], [2.85, 13.08, 13.82], [8.66, 2.42, 6.31], [12.96, 13.25, 3.17], [10.66, 12.32, 7.3], [1.6, 9.32, 4.79], [5.71, 3.91, 0.85], [3.31, 8.96, 7.77], [13.49, 2.2, 2.64], [5.63, 8.14, 14.03], [6.2, 5.02, 4.14], [4.52, 11.92, 5.32], [11.54, 11.2, 11.01], [9.49, 10.18, 10.65], [9.12, 9.35, 14.43]]}}, "density": {"method": "The volume that VASP's r²SCAN+rVV10 gave after the learned potential's quench.", "known_error": "It was about 4% under the measured density in 32 chalcogenide glasses and films.", "g_per_cm3": 3.99}, "thermal_conductivity": {"method": "Calculated by the harmonic theory of Allen and Feldman, in r²SCAN+rVV10 without spin, by our plane-wave PAW DFT code. That relaxed the cell's atoms again at its volume, to 0.003 eV/Å, and found its force constants by perturbation theory, at 300 eV and Γ. They were interpolated to 4×4×4 wavevectors, with the long-ranged forces of the Born charges. A mode's diffusivity sums its couplings to the others by the heat flux, and we gave that sum's delta function a Gaussian's standard deviation of 0.41 meV, which is four spacings of the lower half of the modes. The modes have Bose–Einstein statistics, and the structure is frozen at every temperature. Anharmonicity, the long free paths of sound waves, any electrons' heat and a film's interfaces are left out.", "known_error": "It usually reads low, and it failed its check on changes. For about 35 chalcogenide glasses and films at room temperature, it gave a median of about 0.75 of the measured value, and 0.6 to 1.15 for eight in ten. Most bulk selenides read about 0.7, as did Ge₂Sb₂Te₅, the best-measured film, while one laboratory's films and two Te-rich glasses mostly read high. It followed the changes among bulk Ge–Ga–Se glasses, but among like tellurides it did worse than assuming none. Other temperatures are unchecked, and many such glasses soften or crystallise below 600 K.", "at_300_k_w_per_m_k": 0.144, "along_x_y_and_z_at_300_k_w_per_m_k": [0.15, 0.119, 0.164], "by_temperature_w_per_m_k": {"100 K": 0.131, "150 K": 0.139, "200 K": 0.142, "250 K": 0.143, "300 K": 0.144, "400 K": 0.145, "500 K": 0.146, "600 K": 0.146}}, "dielectric_response": {"method": "Perturbation theory in r²SCAN+rVV10 by our DFT code, on one shifted k-point, with the ions' part from the harmonic modes at Γ. One soft mode can dominate that part in a cell.", "known_error": "These weren't checked against measurements, and defect levels in a quenched cell's gap can inflate them. In 99 chalcogenide cells the electronic constant was a median 6% above that of a method in VASP, and the static one 9%. In this cell, the program warned that the k-points may be too few for this response.", "electronic_dielectric_constant": 7.03, "static_dielectric_constant": 10.6, "mean_born_charges_e": {"Ge": 2.36, "P": 1.58, "Se": -0.74}}, "run_times": ["r²SCAN+rVV10 relaxation, perturbation theory with a field and Allen–Feldman sums in our DFT code (100 atoms): 1,060 s on 16 vCPUs (AMD EPYC)."]}